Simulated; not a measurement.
{"formula": "NaAsS2", "space_group": "P2_1/c", "property": "large polarons", "method": {"name": "r²SCAN, by Fröhlich's model and Feynman's solution of it, from the band masses, the Born charges and the vibrations at Γ", "program": "dft", "known_error": "In our tests on six simple semiconductors and halides, the electrons' coupling lay within 20% of the value that follows from measurements in five (listed by Devreese, arXiv:cond-mat/0004497) and was half of it in CuCl (whose measured phonon we took from memory), and holes, edges of d or f bands and compounds of Pb, Bi or Po weren't tested."}, "notes": ["Spin–orbit coupling is left out. Where an edge is made of the levels of As, other than s levels, it can change that carrier's mass severalfold, and the other values change with the mass.", "Masses are in electron masses, at the polar phonons' energy from each band edge, and α is the Fröhlich coupling. The model leaves out short-range forces, which can trap a carrier whatever its α.", "Here k is in the reciprocal vectors of the cell that is given.", "The remaining notes are on the crystal's structure and ground state.", "The gap in r²SCAN is typically 20 to 30% too narrow, by our tests."], "values": {"electron_frohlich_coupling": 1.3, "electron_polaron_binding_meV": 43, "electron_polaron_mass_m_e": 0.85, "hole_frohlich_coupling": null, "hole_polaron_binding_meV": null, "hole_polaron_mass_m_e": null, "mean_longitudinal_polar_phonon_meV": 32}, "structure": {"cell": {"a": 5.855, "b": 11.526, "c": 5.608, "beta": 90.65}, "sites": [["Na", "4e", -0.0013, 0.1248, 0.2631], ["As", "4e", 0.4423, 0.1444, 0.7499], ["S", "4e", 0.0725, 0.1258, 0.7644], ["S", "4e", 0.4942, 0.6606, 0.1605]], "relaxed_in": "r²SCAN", "starting_structure": "a measured one from the Crystallography Open Database"}, "ground_state": {"method": "r²SCAN", "program": "dft", "energy_above_hull_meV_per_atom": 0, "magnetic_order": "none"}, "notes_on_the_results": {"notes": ["ε∞ is 5.26 and ε₀ is 8.36, and 1/ε∞ − 1/ε₀, as a mean over directions, is 0.0709. The longitudinal polar modes that screen most lie between 16 and 52 meV. One mean stands for them only roughly.", "Electrons, at the zone-boundary point k = (0.5, 0, 0): the conductivity mass is 0.63, and α uses ⟨√m⟩² = 0.77. Summed over the polar modes, α is 1.30, and with a mean phonon of 33 meV the length √(ħ/2mω) is 12.3 Å. The polaron is bound by 43.2 meV, and its mass is 0.85. With the band's anisotropy, the coupling is taken to add to the polaron's mass as α = 1.64 would in a round band. By direction and band, the masses run from about 0.30 to 2.3 or more, so one mass stands for them only roughly.", "Holes, at the zone-boundary point k = (0.5, 0, 0): the conductivity mass is 1.8, and α uses ⟨√m⟩² = 1.8. Summed over the polar modes, α is 1.99, and with a mean phonon of 32 meV the length √(ħ/2mω) is 8.0 Å. The polaron is bound by 66.4 meV, and its mass is 2.6. None of these numbers for the holes counts as a value, since in r²SCAN another valley at a point near k = (0.26, 0, −0.24), or a flat stretch of the band, lies within 0.05 eV of their edge, and the model leaves that out."]}, "run_times": {"this_property": ["r²SCAN DFPT Γ-point phonons, permittivity and Born charges with their ground state (16 atoms, 48 k-points, further k-points of its own for the field's response): 2.3 min on 16 vCPUs (Intel Xeon).", "r²SCAN single point with band energies (16 atoms, 24 k-points, bands at 105 k-points): 20 s on 16 vCPUs (Intel Xeon).", "r²SCAN single point with band energies, 3 runs (16 atoms, 24 k-points, bands at 10 k-points): 21 to 22 s each on 4 vCPUs (Intel Xeon), summing to 64 s.", "Together these used 47 vCPU-minutes."]}}